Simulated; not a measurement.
{"formula": "InP", "space_group": "F-43m", "property": "a first look at the mean thermal expansion and, from orthorhombic up, each axis's", "method": {"name": "quasi-harmonic phonons in a learned potential, starting from the crystal as relaxed in r²SCAN+rVV10", "program": "the learned potential PET-MAD", "settings": {"potential": "PET-MAD"}, "run_in": "PET-MAD", "by_quantity": ["bulk modulus: PET-MAD, Reuss's bound at 300 K, on a structure that the potential relaxed and DFT didn't", "Grüneisen parameter, linear thermal expansion: PET-MAD, quasi-harmonic to first order, on a structure that the potential relaxed and DFT didn't, at 300 K", "heat capacity: PET-MAD, quasi-harmonic to first order, at constant pressure, on a structure that the potential relaxed and DFT didn't, at 300 K", "mean linear thermal expansion: PET-MAD, quasi-harmonic to first order, on a structure that the potential relaxed and DFT didn't"], "in_general": "The potential, not DFT, relaxes the crystal, whose phonons are calculated with it pulled and pushed. Grüneisen's relation gives the expansion, at the volume of 0 K. A potential's phonons can change erratically with strain. Which axis expands most is often wrong. The potential gives the forces and stresses. Our own scripts relax the crystal and take its compliance and force constants by finite differences, phonopy interpolates those, and the scripts sum over the modes.", "caveats": ["This first-order formula was chosen here over the full quasi-harmonic one because it matched measured expansions better, and this crystal may have been among those compared."]}, "values": {"mean_linear_thermal_expansion_at_300_K_by_a_learned_potential_in_10⁻⁶/K": 4.7, "mean_linear_thermal_expansion_from_300_to_1000_K_by_a_learned_potential_in_10⁻⁶/K": 5.3, "mean_Grüneisen_parameter_at_300_K_by_a_learned_potential": 0.61, "thermal_pressure_coefficient_at_300_K_by_a_learned_potential_in_MPa/K": 0.89, "Reuss_bulk_modulus_at_300_K_by_a_learned_potential_in_GPa": "63.6 (and 64.9 at 0 K without vibrations)", "heat_capacity_at_constant_pressure_at_300_K_by_a_learned_potential_in_J/(K·mol_of_atoms)": 22.7, "thermal_expansion_along_a_at_300_K_by_a_learned_potential_in_10⁻⁶/K": 4.7, "thermal_expansion_along_b_at_300_K_by_a_learned_potential_in_10⁻⁶/K": 4.7, "thermal_expansion_along_c_at_300_K_by_a_learned_potential_in_10⁻⁶/K": 4.7}, "structure": {"cell": {"a": 5.886}, "sites": [["In", "4a", 0, 0, 0], ["P", "4c", 0.25, 0.25, 0.25]], "relaxed_in": "r²SCAN+rVV10", "starting_structure": "a measured one from the Crystallography Open Database"}, "notes_on_the_results": {"notes": ["Thermal expansion, quasi-harmonic to first order, in the learned potential PET-MAD, which learned r²SCAN. The potential itself relaxed the crystal, to 25.71 Å³ per atom, and every value here is for that structure, which DFT didn't relax. The phonons are on a dense mesh, with the crystal pulled and pushed a little. It leaves out electrons, spins, defects, melting and other changes of phase, and any anharmonicity beyond the modes' shift with strain.", "At 300 K the mean linear coefficient is 4.7 × 10⁻⁶/K. The mean coefficient is 0.9 at 100 K, 3.7 at 200 K, 5.1 at 400 K, 5.3 at 500 K, 5.5 at 700 K, 5.6 at 1000 K and 5.6 at 1300 K, and averages 5.3 from 300 to 1000 K. The modes and the stiffness are kept as at 0 K, so a real crystal's coefficient usually rises further when hot.", "At 300 K the coefficient is the mean Grüneisen parameter, 0.61, times the heat capacity, 1.46 J/(K cm³), over three times the bulk modulus, 64.0 GPa by Reuss's bound, all at the volume that zero-point motion gives at 0 K. The first two multiply to the thermal pressure coefficient, by which the pressure rises at fixed volume: 0.89 MPa/K.", "The lower half of the modes, at 94 cm⁻¹ on average and with 89% of their kinetic energy on In, have a Grüneisen parameter of −0.06, and add −0.2 × 10⁻⁶/K to the mean coefficient. For the upper half (310 cm⁻¹, 89% on P) those are 1.40 and 4.9.", "Modes with a negative Grüneisen parameter, which stiffen as the crystal swells, take 1.6 × 10⁻⁶/K from the mean coefficient, which is 25% of what the rest adds. They lie at 64 cm⁻¹ on average, with 85% of their kinetic energy on In.", "Zero-point motion changes the static crystal's volume by +0.41%, and warming to 300 K by a further +0.20%. That takes the bulk modulus from the static crystal's 64.9 GPa to 63.6. The heat capacity at 300 K is 22.6 J/(K·mol of atoms) at constant volume, and 22.7 at constant pressure."]}, "run_times": {"this_calculation": ["The learned potential PET-MAD, relaxation (2 atoms): 14 s on 4 vCPUs (AMD EPYC).", "The learned potential PET-MAD, relaxation, and quasi-harmonic phonons in supercells (2-atom unit cell): 35 s on 4 vCPUs (AMD EPYC).", "Together these used 3.3 vCPU-minutes."]}}